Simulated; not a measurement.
{"formula": "GeICl", "space_group": "Pnma", "property": "electric field gradients and quadrupole couplings", "method": {"name": "r²SCAN+rVV10", "program": "dft", "known_error": "In our tests on 74 crystals, 83 quadrupole couplings of various elements lay typically 10% from the measured ones, and within 25% four times in five, though small ones can be far off."}, "notes": ["The gradients are for atoms at rest. Vzz is the tensor's principal value of largest size. A coupling is the size of eQVzz/h, for the isotope's tabulated quadrupole moment Q (Stone, IAEA, INDC(NDS)-0833, 2021).", "Spin–orbit coupling is left out, which can move the gradients at and beside I. In our tests it moved some heavy elements' by next to nothing, and Bi's in Bi₂Se₃ by over half.", "The remaining notes are on the crystal's structure and ground state.", "The gap of a halide in r²SCAN+rVV10 is typically 25 to 35% too narrow, by our tests.", "With spin–orbit coupling a gap in r²SCAN+rVV10 is usually too narrow, so it needn't be nearer the real one than the gap without."], "structure": {"cell": {"a": 8.578, "b": 4.091, "c": 10.33}, "sites": [["Ge", "4c", 0.0917, 0.25, 0.1559], ["I", "4c", 0.0118, 0.25, 0.6728], ["Cl", "4c", 0.3509, 0.25, 0.4484]], "relaxed_in": "r²SCAN+rVV10", "starting_structure": "a calculated one from the Alexandria database"}, "values": {"sites": {"Ge": {"Vzz_1e21_V_per_m2": -7.2, "asymmetry": 0.16, "isotope": "73Ge", "quadrupole_coupling_size_MHz": 34.1, "highest_NQR_line_MHz": 5.68}, "I": {"Vzz_1e21_V_per_m2": -42.8, "asymmetry": 0.2, "isotope": "127I", "quadrupole_coupling_size_MHz": 712, "highest_NQR_line_MHz": 212}, "Cl": {"Vzz_1e21_V_per_m2": 12.8, "asymmetry": 0.13, "Vzz_axis": "towards a neighbouring Ge", "isotope": "35Cl", "quadrupole_coupling_size_MHz": 25.3, "highest_NQR_line_MHz": 12.7}}}, "ground_state": {"method": "r²SCAN+rVV10", "program": "dft", "energy_above_hull_meV_per_atom": 17, "magnetic_order": "none"}, "notes_on_the_results": {"notes": ["Among the atoms of Cl, Vzz lies along 2 different directions.", "By Löwdin's projections, Cl's p orbital along the axis of Vzz holds 1.61 electrons, and the two across it 1.87 each on average. These counts move charge from anions to cations, so they compare only between sites with like neighbours, and to about 0.03 electron. In our tests such counts followed large changes of a gradient, but not always those of about 10%."]}, "run_times": {"this_property": ["r²SCAN+rVV10 single point with electric field gradients (12 atoms, 120 k-points): 28 s on 4 vCPUs (Intel Xeon).", "r²SCAN+rVV10 single point (12 atoms, 120 k-points): 39 s on 4 vCPUs (AMD EPYC).", "Together these used 4.5 vCPU-minutes."]}}